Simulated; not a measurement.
{"formula": "KAg2IrCl6", "space_group": "R-3", "property": "electric field gradients and quadrupole couplings", "method": {"name": "r²SCAN+rVV10", "program": "dft", "known_error": "These runs use's own PAW data, which differ from the ground state's."}, "notes": ["The gradients are for atoms at rest. Vzz is the tensor's principal value of largest size. A coupling is the size of eQVzz/h, for the isotope's tabulated quadrupole moment Q (Stone, IAEA, INDC(NDS)-0833, 2021).", "Spin–orbit coupling is left out, which can move the gradients at and beside Ir. In our tests it moved some heavy elements' by next to nothing, and Bi's in Bi₂Se₃ by over half.", "The remaining notes are on the crystal's structure and ground state.", "r²SCAN+rVV10 puts Cu's and Ag's filled d levels too high, so such a compound's gap is typically 1 to 2 eV too narrow, and can close."], "structure": {"cell": {"a": 6.665, "c": 20.228}, "sites": [["K", "3a", 0, 0, 0], ["Ag", "6c", 0, 0, 0.1815], ["Ir", "3b", 0, 0, 0.5], ["Cl", "18f", 0.0095, 0.2924, 0.5672]], "relaxed_in": "r²SCAN+rVV10", "starting_structure": "a calculated one from the Alexandria database"}, "values": {"sites": {"K": {"Vzz_1e21_V_per_m2": -0.68, "asymmetry": 0.0, "isotope": "39K", "quadrupole_coupling_size_MHz": 0.99, "highest_NQR_line_MHz": 0.495}, "Ag": {"Vzz_1e21_V_per_m2": 4.93, "asymmetry": 0.0}, "Ir": {"Vzz_1e21_V_per_m2": 0.43, "asymmetry": 0.0, "Vzz_axis": "along c", "isotope": "191Ir", "quadrupole_coupling_size_MHz": 8.43, "highest_NQR_line_MHz": 4.21}, "Cl": {"Vzz_1e21_V_per_m2": 16.8, "asymmetry": 0.21, "isotope": "35Cl", "quadrupole_coupling_size_MHz": 33.2, "highest_NQR_line_MHz": 16.7}}}, "ground_state": {"method": "r²SCAN+rVV10", "program": "dft", "energy_above_hull_meV_per_atom": 35, "magnetic_order": "none"}, "notes_on_the_results": {"notes": ["By Löwdin's projections in the DFT code, Ir's d orbitals hold 7.64 electrons, and dxy + dx²−y² − (dxz + dyz)/2 − dz² is +0.01, with z along the axis of Vzz. These counts move charge from anions to cations, so they compare only between sites with like neighbours, and to about 0.03 electron. A positive imbalance makes Vzz more positive, but uneven p orbitals, which aren't counted, often outweigh it.", "The gradient at Ir is less sure than the known error says."]}, "run_times": {"this_property": ["r²SCAN+rVV10 single point with electric field gradients (10 atoms, 196 k-points): 13 s on 4 vCPUs (Intel Xeon).", "r²SCAN+rVV10 single point (10 atoms, 196 k-points): 31 s on 4 vCPUs (Intel Xeon).", "Together these used 2.9 vCPU-minutes."]}}